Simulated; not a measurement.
{"formula": "MgV3(SO4)6", "space_group": "P1", "property": "effective masses", "method": {"name": "r²SCAN+U without spin–orbit coupling or phonons, as the bare bands' conductivity masses, averaged over each edge's carriers at 300 K", "program": "The DFT code and BoltzTraP2 26.3.1"}, "notes": ["A carrier's mass is the harmonic mean over directions.", "The distance to the next band is the least at one k-point, among the states within 0.1 eV of the edge.", "A density-of-states mass is that of one band with both spins which would hold as many carriers.", "The moments are held in their order, which a real crystal may have lost at 300 K. Another order, even of nearly the same energy, can halve or double a heavy mass.", "Values are capped at 50 mₑ. A heavier mass is only rough, and the interpolation's noise can make it far too light.", "These masses can depend strongly on the U, and with the same U two codes differed by a quarter in one of our tests. Real carriers in such a crystal may hop as small polarons, which are left out.", "Coordinates of k are in the reciprocal axes of the conventional cell.", "The remaining notes are on the crystal's structure and ground state.", "In our tests on oxides, the gap in r²SCAN with a U missed measured ones by 0.5 eV on average, and was about as often too wide as too narrow.", "r²SCAN+U can choose the wrong magnetic order, or give one to a crystal that really has none.", "With a U, an order of the d orbitals can distort a crystal far more than it really does."], "caution": "Some of these results are doubtful; see the notes after them.", "structure": {"cell": {"a": 8.205, "b": 8.207, "c": 8.84, "alpha": 62.39, "beta": 62.69, "gamma": 60.21}, "sites": [["Mg", "1a", 0, 0, 0], ["V", "1a", 0.2077, 0.2065, 0.382], ["V", "1a", 0.5083, 0.5068, 0.4736], ["V", "1a", 0.7094, 0.7181, 0.8639], ["S", "1a", 0.1038, 0.405, 0.6763], ["S", "1a", 0.3193, 0.8952, 0.1822], ["S", "1a", 0.3959, 0.8198, 0.6783], ["S", "1a", 0.6062, 0.3141, 0.1867], ["S", "1a", 0.8164, 0.1115, 0.6768], ["S", "1a", 0.8979, 0.604, 0.1798], ["O", "1a", 0.0102, 0.0773, 0.5381], ["O", "1a", 0.0259, 0.395, 0.2284], ["O", "1a", 0.0756, 0.2475, 0.8408], ["O", "1a", 0.0774, 0.3875, 0.5309], ["O", "1a", 0.1253, 0.979, 0.1642], ["O", "1a", 0.2409, 0.8328, 0.8453], ["O", "1a", 0.3113, 0.3952, 0.623], ["O", "1a", 0.347, 0.6926, 0.3145], ["O", "1a", 0.3502, 0.0164, 0.2409], ["O", "1a", 0.3773, 0.0168, 0.5429], ["O", "1a", 0.3854, 0.6916, 0.6094], ["O", "1a", 0.3973, 0.3464, 0.2326], ["O", "1a", 0.4718, 0.8777, 0.0091], ["O", "1a", 0.5922, 0.7342, 0.7015], ["O", "1a", 0.6346, 0.3285, 0.3368], ["O", "1a", 0.6522, 0.4708, 0.0229], ["O", "1a", 0.6852, 0.3223, 0.6179], ["O", "1a", 0.6982, 0.6303, 0.3171], ["O", "1a", 0.7294, 0.9826, 0.6941], ["O", "1a", 0.735, 0.1212, 0.1676], ["O", "1a", 0.8345, 0.0783, 0.845], ["O", "1a", 0.8749, 0.6556, 0.0053], ["O", "1a", 0.9708, 0.6013, 0.6955], ["O", "1a", 0.9728, 0.7336, 0.1733]], "relaxed_in": "r²SCAN+U (U = 1 eV on V)", "starting_structure": "a guess, made by putting other elements into another crystal's structure, and relaxing or resizing it with learned potentials"}, "values": {"electron_mass_mₑ": "over 50", "electron_masses_by_direction_mₑ": {"at 24° from b": 45, "at 21° from [11−1]": "over 50", "at 8° from [1−11]": "over 50"}, "electron_density_of_states_mass_mₑ": 10, "effective_density_of_conduction_states_at_300_K_per_cm3": 7.9e+20, "conduction_bottom_at": "Γ", "distance_to_the_next_conduction_band_of_its_spin_eV": 0.1, "distance_to_the_conduction_bottom_of_the_other_spin_eV": 1.05, "hole_mass_mₑ": 28, "hole_masses_by_direction_mₑ": {"at 5° from a": 14, "at 5° from the normal to the ac plane": 43, "at 23° from [10−1]": "over 50"}, "hole_density_of_states_mass_mₑ": 10, "effective_density_of_valence_states_at_300_K_per_cm3": 8.1e+20, "valence_top_at": "near k = (0, 0.42, 0.19)", "distance_to_the_next_valence_band_of_its_spin_eV": 0.01, "distance_to_the_valence_top_of_the_other_spin_eV": 1.38}, "ground_state": {"method": "r²SCAN+U", "program": "dft", "energy_above_hull_meV_per_atom": 0, "magnetic_order": "ferromagnetic"}, "notes_on_the_results": {"notes": ["Electrons, whose edge lies at Γ: 45.0 mₑ at 24° from b, 53 at 21° from [11−1] and 200 at 8° from [1−11], with a harmonic mean of 65. Their density-of-states mass, that of one band with both spins which would hold as many carriers as all their valleys do, is 10.0 mₑ. At the edge's own wavevector, the next band of its spin lies 0.11 eV higher. Among the states within 0.1 eV of the edge, that vertical distance falls to about 0.10 eV. The other spin's edge lies about 1.05 eV higher.", "Holes, whose edge lies at a point near k = (0, 0.42, 0.19): 14.1 mₑ at 5° from a, 43.0 at 5° from the normal to the ac plane and 68 at 23° from [10−1], with a harmonic mean of 27.5. Their density-of-states mass, that of one band with both spins which would hold as many carriers as all their valleys do, is 10.2 mₑ. At the edge's own wavevector, the next band of its spin lies 0.08 eV lower. Among the states within 0.1 eV of the edge, that vertical distance falls to about 0.01 eV. The other spin's edge lies about 1.38 eV lower.", "HSE06 puts the conduction bottom at zone-boundary point k = (0.5, 0, 0.5), so the electrons' masses may differ from these.", "The gap of these bands, 0.64 eV, is well under HSE06's, 1.89, but HSE06 can overstate the gaps of such compounds, so either may be the nearer.", "The remaining notes are on the crystal's structure and ground state.", "The crystal's relaxation began in space group R3 with 34 atoms in the primitive cell, and didn't keep that symmetry."], "on_the_method": {"known_error": "We have no test on magnets or on bands as narrow as its electrons' and holes', whose masses depend strongly on the functional and the U, and whose real carriers often hop as small polarons."}}, "run_times": {"this_property": ["r²SCAN+U single point with band energies, 5 runs (34 atoms, 192 k-points, spin-polarised): from 2.2 min (bands at 1 k-point) to 6.7 min (bands at 320 k-points) on 16 vCPUs (AMD EPYC), summing to 21 min.", "BoltzTraP2, band interpolation and Boltzmann transport (34 atoms, 6 bands, 163 irreducible k-points): 3 s on 4 vCPUs (AMD EPYC).", "Together these used 5.6 vCPU-hours."]}}